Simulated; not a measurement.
{"formula": "KH3F4", "space_group": "R-3c", "property": "band gap under pressure", "method": {"name": "r²SCAN, from cells of slightly less and more volume with the shape and atoms relaxed, at 0 K", "program": "dft", "known_error": "In our tests of r²SCAN on nine mostly stiff crystals without moments, the gap's dE/d ln V was on average 1.0 eV from the measured one and its dE/dP 7 meV per GPa, though a soft crystal's error per GPa can be many times that."}, "notes": ["The remaining notes are on the crystal's structure and ground state.", "The gap of a halide in r²SCAN is typically 25 to 35% too narrow, by our tests."], "caution": "Some of these results are doubtful; see the notes after them.", "values": {"gap_slope_with_pressure_meV_per_GPa": null, "gap_slope_with_log_volume_eV": null, "least_direct_gap_slope_with_log_volume_eV": null, "hydrostatic_bulk_modulus_GPa": 19.1}, "structure": {"cell": {"a": 7.437, "c": 11.509}, "sites": [["K", "6b", 0, 0, 0], ["H", "18e", 0.1909, 0, 0.25], ["F", "6a", 0, 0, 0.25], ["F", "18e", 0.3226, 0, 0.25]], "relaxed_in": "r²SCAN", "starting_structure": "a measured one from the Crystallography Open Database"}, "ground_state": {"method": "r²SCAN", "program": "dft", "energy_above_hull_meV_per_atom": 0, "band_gap_eV": 8.53, "magnetic_order": "none"}, "notes_on_the_results": {"notes": ["With 2% less and more volume (steps of 0.02 in ln V), and the shape and atoms relaxed, the pressure changes by +0.41 and −0.35 GPa, which is a bulk modulus of 19.1 GPa. Each 1% of volume changes a by 0.13% and c by 0.74%.", "The r²SCAN gap changes by +63 meV when squeezed and by −78 meV when stretched. Those make no single slope. The squeezed side alone gives a dE/d ln V of −3.16 eV and the stretched side −3.92, and neither counts as a result.", "The least direct gap changes by +63 meV when squeezed and by −78 meV when stretched. Those make no single slope. The squeezed side alone gives a dE/d ln V of −3.16 eV and the stretched side −3.92, and neither counts as a result."]}, "run_times": {"this_property": ["r²SCAN relaxation in a fixed cell, 7 runs (16 atoms, 200 k-points): from 5 s (1 step) to 11 s (4 steps) on 16 vCPUs (AMD EPYC), summing to 49 s.", "r²SCAN single point with band energies, 3 runs (16 atoms, 50 k-points, bands at 27 k-points): 7 to 8 s each on 4 vCPUs (AMD EPYC), summing to 22 s.", "Together these used 15 vCPU-minutes."]}}